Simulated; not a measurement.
{"formula": "Sc5Sn3", "space_group": "P6_3/mcm", "property": "formation and cohesive energy", "units": {"formation energy": "eV per atom", "cohesive energy": "eV per atom"}, "notes": ["The measured volume is a single paper's, mostly at room temperature, and other papers' can differ from it by 1 or 2%.", "These energies are for 0 K, without zero-point motion, and without spin–orbit coupling unless their method names it.", "The starting structure is a measured one from the Crystallography Open Database, with 16 atoms in the primitive cell.", "Each ground state has the lowest of a few collinear magnetic orders, which needn't be the real crystal's.", "A method without structure_from relaxed the crystal itself. Its time sums all of its runs on this crystal, with any search of magnetic orders. A method with structure_from starts from that ground state, whose runs its time leaves out, and so does one with relaxed_again_from, which then relaxes the crystal by its own method. Runs on elements and free atoms, which many crystals share, are mostly left out too. Machines differ, so like runs' times can differ severalfold. K-points are counted before symmetry."], "notes_on_several_methods": [{"methods": ["r²SCAN", "r²SCAN+D3", "r²SCAN+D4", "r²SCAN, corrected for spin–orbit coupling"], "note": "r²SCAN puts grey tin, the reference for Sn, too far below white tin, so a metal's formation energy can be about 0.1 eV too high for each Sn atom."}], "calculated": {"learned potentials": [{"method": "MACE-MPA-0 (a learned potential that was trained on PBE), at its own relaxed structure and not DFT's", "program": "UPET 0.3.1; MACE 0.3.16; ASE 3.30", "values": {"formation energy": -0.692}, "vCPU_hours": 0.29, "longest_run": "The learned potentials MACE-MPA-0, PET-MAD, PET-OMat and PET-OMATPES, relaxation in each (36 atoms): 40 s on 4 vCPUs (AMD EPYC)", "time_is_shared_with": ["PET-MAD", "PET-OMATPES", "PET-OMat"]}, {"method": "PET-MAD (a learned potential that was trained on r²SCAN), at its own relaxed structure and not DFT's", "program": "UPET 0.3.1; MACE 0.3.16; ASE 3.30", "values": {"formation energy": -0.783}, "vCPU_hours": 0.29, "longest_run": "The learned potentials MACE-MPA-0, PET-MAD, PET-OMat and PET-OMATPES, relaxation in each (36 atoms): 40 s on 4 vCPUs (AMD EPYC)", "time_is_shared_with": ["PET-OMATPES", "PET-OMat", "MACE-MPA-0"]}, {"method": "PET-OMat (a learned potential that was trained on PBE), at its own relaxed structure and not DFT's", "program": "UPET 0.3.1; MACE 0.3.16; ASE 3.30", "values": {"formation energy": -0.692}, "vCPU_hours": 0.29, "longest_run": "The learned potentials MACE-MPA-0, PET-MAD, PET-OMat and PET-OMATPES, relaxation in each (36 atoms): 40 s on 4 vCPUs (AMD EPYC)", "time_is_shared_with": ["PET-MAD", "PET-OMATPES", "MACE-MPA-0"]}, {"method": "PET-OMATPES (a learned potential that was trained on r²SCAN), at its own relaxed structure and not DFT's", "program": "UPET 0.3.1; MACE 0.3.16; ASE 3.30", "values": {"formation energy": -0.757}, "vCPU_hours": 0.29, "longest_run": "The learned potentials MACE-MPA-0, PET-MAD, PET-OMat and PET-OMATPES, relaxation in each (36 atoms): 40 s on 4 vCPUs (AMD EPYC)", "time_is_shared_with": ["PET-MAD", "PET-OMat", "MACE-MPA-0"]}], "the local density approximation": [{"method": "LDA", "program": "our DFT code", "notes": ["Its PAW files were made for PBE, and in tests two programs' LDA formation energies typically differed by 0.01 eV per atom, and by 0.02 in oxides."], "values": {"formation energy": -0.767}, "volume_above_measured_percent": -4.0, "magnetic_order": "none", "vCPU_hours": 0.17, "longest_run": "Our DFT code, LDA single point (16 atoms, 324 k-points): 23 s on 4 vCPUs (Intel Xeon)"}], "GGAs": [{"method": "AM05", "program": "VASP 6.6.1", "values": {"formation energy": -0.738}, "volume_above_measured_percent": -0.7, "magnetic_order": "none"}, {"method": "BLYP", "program": "our DFT code", "values": {"formation energy": -0.576}, "volume_above_measured_percent": 7.1, "magnetic_order": "none", "vCPU_hours": 0.52, "longest_run": "Our DFT code, BLYP single point (16 atoms, 96 k-points, spin-polarised, light settings): 53 s on 4 vCPUs (Intel Xeon)"}, {"method": "PBE", "program": "VASP 6.6.1", "values": {"formation energy": -0.684}, "volume_above_measured_percent": 3.2, "magnetic_order": "none"}, {"method": "PBE", "program": "our DFT code", "values": {"formation energy": -0.685}, "volume_above_measured_percent": 3.2, "magnetic_order": "none", "vCPU_hours": 0.74, "longest_run": "Our DFT code, PBE single point (16 atoms, 150 k-points, spin-polarised, light settings): 43 s on 4 vCPUs (Intel Xeon)"}, {"method": "PBEsol", "program": "our DFT code", "values": {"formation energy": -0.745}, "volume_above_measured_percent": -0.8, "magnetic_order": "none", "vCPU_hours": 0.55, "longest_run": "Our DFT code, PBEsol single point (16 atoms, 150 k-points, spin-polarised, light settings): 50 s on 4 vCPUs (Intel Xeon)"}, {"method": "PBEsol", "program": "VASP 6.6.1", "values": {"formation energy": -0.744}, "volume_above_measured_percent": -0.8, "magnetic_order": "none"}, {"method": "revPBE", "program": "our DFT code", "values": {"formation energy": -0.658}, "volume_above_measured_percent": 5.5, "magnetic_order": "none", "vCPU_hours": 0.58, "longest_run": "Our DFT code, revPBE single point (16 atoms, 96 k-points, spin-polarised, light settings): 60 s on 4 vCPUs (Intel Xeon)", "notes_on_the_results": {"notes": ["Its formation energy is from hcp Sc (space group P6_3/mmc, ferromagnetic in revPBE, unlike the real metal) and grey Sn (space group Fd-3m)."]}}, {"method": "RPBE", "program": "our DFT code", "values": {"formation energy": -0.646}, "volume_above_measured_percent": 6.3, "magnetic_order": "none", "vCPU_hours": 0.65, "longest_run": "Our DFT code, RPBE single point (16 atoms, 96 k-points, spin-polarised, light settings): 61 s on 4 vCPUs (Intel Xeon)", "notes_on_the_results": {"notes": ["Its formation energy is from hcp Sc (space group P6_3/mmc, ferromagnetic in RPBE, unlike the real metal) and grey Sn (space group Fd-3m)."]}}], "GGAs with dispersion forces": [{"method": "BEEF-vdW", "program": "VASP 6.6.1", "values": {"formation energy": -0.637}, "volume_above_measured_percent": 3.5, "magnetic_order": "none", "notes_on_the_results": {"notes": ["Its formation energy is from hcp Sc (space group P6_3/mmc, ferromagnetic in BEEF-vdW, unlike the real metal) and grey Sn (space group Fd-3m)."]}}, {"method": "optB86b-vdW", "program": "VASP 6.6.1", "values": {"formation energy": -0.73}, "volume_above_measured_percent": 0.5, "magnetic_order": "none"}, {"method": "optB88-vdW", "program": "VASP 6.6.1", "values": {"formation energy": -0.705}, "volume_above_measured_percent": 1.7, "magnetic_order": "none"}, {"method": "PBE+D3", "program": "our DFT code", "values": {"formation energy": -0.737}, "volume_above_measured_percent": -0.9, "magnetic_order": "none", "vCPU_hours": 0.57, "longest_run": "Our DFT code, PBE+D3 single point (32 atoms, 108 k-points, spin-polarised, light settings): 36 s on 16 vCPUs (AMD EPYC)"}, {"method": "rev-vdW-DF2", "program": "VASP 6.6.1", "values": {"formation energy": -0.723}, "volume_above_measured_percent": 0.8, "magnetic_order": "none"}, {"method": "revPBE+D3", "program": "our DFT code", "values": {"formation energy": -0.755}, "volume_above_measured_percent": -2.3, "magnetic_order": "none", "vCPU_hours": 0.61, "longest_run": "Our DFT code, revPBE+D3 single point (32 atoms, 108 k-points, spin-polarised, light settings): 39 s on 16 vCPUs (Intel Xeon)"}, {"method": "rVV10", "program": "VASP 6.6.1", "values": {"formation energy": -0.622}, "volume_above_measured_percent": 3.6, "magnetic_order": "none"}, {"method": "vdW-DF-cx", "program": "VASP 6.6.1", "values": {"formation energy": -0.746}, "volume_above_measured_percent": -0.4, "magnetic_order": "none"}, {"method": "vdW-DF2", "program": "VASP 6.6.1", "values": {"formation energy": -0.505}, "volume_above_measured_percent": 8.4, "magnetic_order": "none"}, {"method": "vdW-DF3-opt2", "program": "VASP 6.6.1", "values": {"formation energy": -0.723}, "volume_above_measured_percent": 0.4, "magnetic_order": "none"}, {"method": "BEEF-vdW, with its ensemble's spread", "program": "VASP 6.6.1", "relaxed_again_from": "r²SCAN", "uncertainty_of_the_calculation": {"formation energy": 0.13}, "values": {"formation energy": -0.637}}], "meta-GGAs": [{"method": "LAK", "program": "VASP 6.6.1", "values": {"formation energy": -0.603}, "volume_above_measured_percent": 5.4, "magnetic_order": "none", "notes_on_the_results": {"notes": ["Its formation energy is from hcp Sc (space group P6_3/mmc, ferromagnetic in LAK, unlike the real metal) and grey Sn (space group Fd-3m)."]}}, {"method": "r²SCAN", "program": "our DFT code", "values": {"formation energy": -0.753, "cohesive energy": 4.49}, "volume_above_measured_percent": 2.4, "magnetic_order": "none", "vCPU_hours": 1.5, "longest_run": "Our DFT code, r²SCAN single point (16 atoms, 150 k-points, spin-polarised, light settings): 85 s on 4 vCPUs (Intel Xeon)", "notes_on_the_results": {"notes": ["Its formation energy is from hcp Sc (space group P6_3/mmc, ferromagnetic in r²SCAN, unlike the real metal; the moments lower it by about 40 meV per atom) and grey Sn (space group Fd-3m)."]}}, {"method": "r²SCAN", "program": "VASP 6.6.1", "values": {"formation energy": -0.749, "cohesive energy": 4.47}, "volume_above_measured_percent": 2.5, "magnetic_order": "ferromagnetic, undecided", "notes_on_the_results": {"notes": ["Its formation energy is from hcp Sc (space group P6_3/mmc, ferromagnetic in r²SCAN, unlike the real metal; the moments lower it by about 40 meV per atom) and grey Sn (space group Fd-3m)."]}}, {"method": "r²SCAN+D3", "program": "our DFT code", "values": {"formation energy": -0.787}, "volume_above_measured_percent": 0.6, "magnetic_order": "none", "vCPU_hours": 1.0, "longest_run": "Our DFT code, r²SCAN+D3 single point (16 atoms, 150 k-points, spin-polarised, light settings): 74 s on 4 vCPUs (Intel Xeon)", "notes_on_the_results": {"notes": ["Its formation energy is from hcp Sc (space group P6_3/mmc, ferromagnetic in r²SCAN+D3, unlike the real metal; the moments lower it by about 40 meV per atom) and grey Sn (space group Fd-3m)."]}}, {"method": "r²SCAN+D4", "program": "our DFT code", "values": {"formation energy": -0.775}, "volume_above_measured_percent": 1.4, "magnetic_order": "none", "vCPU_hours": 1.5, "longest_run": "Our DFT code, r²SCAN+D4 single point (16 atoms, 150 k-points, spin-polarised, light settings): 2.7 min on 16 vCPUs (Intel Xeon)", "notes_on_the_results": {"notes": ["Its formation energy is from hcp Sc (space group P6_3/mmc, ferromagnetic in r²SCAN+D4, unlike the real metal; the moments lower it by about 40 meV per atom) and grey Sn (space group Fd-3m)."]}}, {"method": "r²SCAN+rVV10", "program": "our DFT code", "values": {"formation energy": -0.783, "cohesive energy": 4.72}, "volume_above_measured_percent": 1.4, "magnetic_order": "none", "vCPU_hours": 1.9, "longest_run": "Our DFT code, r²SCAN+rVV10 single point (16 atoms, 150 k-points, spin-polarised, light settings): 2.6 min on 16 vCPUs (Intel Xeon)", "notes_on_the_results": {"notes": ["Its formation energy is from hcp Sc (space group P6_3/mmc, ferromagnetic in r²SCAN+rVV10, unlike the real metal; the moments lower it by about 40 meV per atom) and grey Sn (space group Fd-3m)."]}}, {"method": "r²SCAN+rVV10, corrected for spin–orbit coupling", "program": "our DFT code", "structure_from": "r²SCAN+rVV10", "spin_orbit_shift_from": {"formation energy": "r²SCAN+rVV10+SOC in our DFT code", "cohesive energy": "r²SCAN+rVV10+SOC in our DFT code"}, "values": {"formation energy": -0.785}, "vCPU_hours": 0.15, "longest_run": "Our DFT code, r²SCAN+rVV10+SOC single point with density of states (16 atoms, 80 k-points, 640-point k-mesh for the density of states): 33 s on 16 vCPUs (AMD EPYC)", "notes_on_the_results": {"notes": ["Its formation energy is from hcp Sc (space group P6_3/mmc, ferromagnetic in r²SCAN+rVV10, unlike the real metal; the moments lower it by about 40 meV per atom) and grey Sn (space group Fd-3m)."]}}, {"method": "r²SCAN, corrected for spin–orbit coupling", "program": "our DFT code", "structure_from": "r²SCAN", "spin_orbit_shift_from": {"formation energy": "r²SCAN+SOC in our DFT code", "cohesive energy": "r²SCAN+SOC in our DFT code"}, "values": {"formation energy": -0.754}, "vCPU_hours": 0.12, "longest_run": "Our DFT code, r²SCAN+SOC single point with density of states (16 atoms, 80 k-points, 640-point k-mesh for the density of states): 28 s on 16 vCPUs (AMD EPYC)", "notes_on_the_results": {"notes": ["Its formation energy is from hcp Sc (space group P6_3/mmc, ferromagnetic in r²SCAN, unlike the real metal; the moments lower it by about 40 meV per atom) and grey Sn (space group Fd-3m)."]}}], "hybrid functionals": [{"method": "B3LYP", "program": "our DFT code", "values": {"formation energy": -0.666}, "volume_above_measured_percent": 4.4, "magnetic_order": "none", "vCPU_hours": 3.3, "longest_run": "Our DFT code, B3LYP relaxation (16 atoms, 36 k-points, 4 steps): 7.0 min on 16 vCPUs (AMD EPYC)", "notes_on_the_results": {"notes": ["Its formation energy is from hcp Sc (space group P6_3/mmc, ferromagnetic in the lowest state that our search found in B3LYP, unlike the real metal) and grey Sn (space group Fd-3m)."]}}, {"method": "HSE06", "program": "our DFT code", "values": {"formation energy": -0.753}, "volume_above_measured_percent": 2.0, "magnetic_order": "none", "vCPU_hours": 2.6, "longest_run": "Our DFT code, HSE06 relaxation (16 atoms, 36 k-points, 4 steps): 4.0 min on 16 vCPUs (AMD EPYC)", "notes_on_the_results": {"notes": ["Its formation energy is from hcp Sc (space group P6_3/mmc, ferromagnetic in the lowest state that our search found in HSE06, unlike the real metal; the moments lower it by about 60 meV per atom) and grey Sn (space group Fd-3m)."]}}, {"method": "HSE06", "program": "VASP 6.6.1", "values": {"formation energy": -0.75}, "volume_above_measured_percent": 2.0, "magnetic_order": "ferromagnetic, undecided", "notes_on_the_results": {"notes": ["Its formation energy is from hcp Sc (space group P6_3/mmc, ferromagnetic in the lowest state that our search found in HSE06, unlike the real metal; the moments lower it by about 60 meV per atom) and grey Sn (space group Fd-3m)."]}}, {"method": "HSE06+D3", "program": "our DFT code", "values": {"formation energy": -0.858}, "volume_above_measured_percent": -3.5, "magnetic_order": "none", "vCPU_hours": 3.5, "longest_run": "Our DFT code, HSE06+D3 relaxation (16 atoms, 36 k-points, 5 steps): 6.0 min on 16 vCPUs (AMD EPYC)", "notes_on_the_results": {"notes": ["Its formation energy is from hcp Sc (space group P6_3/mmc, ferromagnetic in the lowest state that our search found in HSE06+D3, unlike the real metal; the moments lower it by about 60 meV per atom) and grey Sn (space group Fd-3m)."]}}, {"method": "HSEsol", "program": "our DFT code", "values": {"formation energy": -0.803}, "volume_above_measured_percent": -0.8, "magnetic_order": "none", "vCPU_hours": 2.5, "longest_run": "Our DFT code, HSEsol relaxation (16 atoms, 36 k-points, 5 steps): 4.1 min on 16 vCPUs (AMD EPYC)", "notes_on_the_results": {"notes": ["Its formation energy is from hcp Sc (space group P6_3/mmc, ferromagnetic in the lowest state that our search found in HSEsol, unlike the real metal) and grey Sn (space group Fd-3m)."]}}, {"method": "PBE0", "program": "our DFT code", "values": {"formation energy": -0.751}, "volume_above_measured_percent": 1.7, "magnetic_order": "none", "vCPU_hours": 3.1, "longest_run": "Our DFT code, PBE0 relaxation (16 atoms, 36 k-points, 4 steps): 6.2 min on 16 vCPUs (AMD EPYC)", "notes_on_the_results": {"notes": ["Its formation energy is from hcp Sc (space group P6_3/mmc, ferromagnetic in the lowest state that our search found in PBE0, unlike the real metal) and grey Sn (space group Fd-3m)."]}}, {"method": "r²SCAN0", "program": "our DFT code", "values": {"formation energy": -0.777}, "volume_above_measured_percent": 1.5, "magnetic_order": "none", "vCPU_hours": 2.4, "longest_run": "Our DFT code, r²SCAN0 relaxation (16 atoms, 36 k-points, 4 steps): 3.6 min on 16 vCPUs (AMD EPYC)", "notes_on_the_results": {"notes": ["Its formation energy is from hcp Sc (space group P6_3/mmc, ferromagnetic in the lowest state that our search found in r²SCAN0, unlike the real metal) and grey Sn (space group Fd-3m)."]}}, {"method": "r²SCANh", "program": "our DFT code", "values": {"formation energy": -0.765}, "volume_above_measured_percent": 2.0, "magnetic_order": "none", "vCPU_hours": 4.2, "longest_run": "Our DFT code, r²SCANh relaxation (16 atoms, 36 k-points, 4 steps): 11 min on 16 vCPUs (Intel Xeon)", "notes_on_the_results": {"notes": ["Its formation energy is from hcp Sc (space group P6_3/mmc, ferromagnetic in the lowest state that our search found in r²SCANh, unlike the real metal; the moments lower it by about 75 meV per atom) and grey Sn (space group Fd-3m)."]}}, {"method": "HSE06, corrected for spin–orbit coupling", "program": "our DFT code", "structure_from": "HSE06", "spin_orbit_shift_from": {"formation energy": "r²SCAN+SOC in our DFT code"}, "values": {"formation energy": -0.754}, "vCPU_hours": 0.18, "longest_run": "Our DFT code, r²SCAN+SOC single point with density of states (16 atoms, 80 k-points, 640-point k-mesh for the density of states): 40 s on 16 vCPUs (AMD EPYC)", "notes_on_the_results": {"notes": ["Its formation energy is from hcp Sc (space group P6_3/mmc, ferromagnetic in the lowest state that our search found in HSE06, unlike the real metal; the moments lower it by about 60 meV per atom) and grey Sn (space group Fd-3m)."]}}]}, "without_a_value": [{"methods": ["r²SCAN in ABINIT"], "why": "It gave no result. Our own script stopped ABINIT's run of band energies, because its log had been silent for 30 minutes. But ABINIT logs only the first k-point of such a run, so it was probably still working. That is listed as an error, though the stop was ours."}, {"methods": ["SCAN in VASP"], "why": "It gave no result. The electrons did not reach self-consistency."}, {"methods": ["revTPSS in VASP"], "why": "Our set-up doesn't run it."}, {"methods": ["r²SCAN-L in VASP"], "why": "Our set-up doesn't run it."}, {"methods": ["OFR2 in VASP"], "why": "Our set-up doesn't run it."}, {"methods": ["AFQMC on cohesion, on r²SCAN in our DFT code"], "why": "Our set-up doesn't run it: As it's set up here, AFQMC walks closed shells at one k-point, so it takes only an insulator without moments, and this crystal isn't one."}, {"methods": ["diffusion Monte Carlo on cohesion, on r²SCAN in our DFT code"], "why": "Our set-up doesn't run it: As it's set up here, diffusion Monte Carlo takes only an insulator without moments, and this crystal isn't one."}, {"methods": ["the RPA on formation and cohesion, on r²SCAN in our DFT code"], "why": "It gave no result. It was stopped before it finished."}]}